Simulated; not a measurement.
{"formula": "ScPd", "space_group": "Pm-3m", "property": "Raman spectrum", "method": {"name": "harmonic modes at Γ, from force constants by perturbation theory in r²SCAN", "program": "The DFT code, with our own scripts for the modes and their symmetries", "known_error": "In our tests on 8 metals, half of 23 measured Raman lines were met within 2.1%, but three were 13 to 15% off."}, "notes": ["The k-points can move a metal's low modes far: in our tests a denser mesh raised one by half in one metal, and made a large imaginary one real in another."], "caution": "The crystal's structure or ground state is in some doubt; see the notes after the results.", "values": {"lines_allowed_by_symmetry": 0, "strongest_line_cm-1": null, "strongest_line_percent_of_area": null, "strongest_line_efficiency_1e-9_per_cm_per_sr": 0, "total_efficiency_1e-9_per_cm_per_sr": 0, "lines": [], "optical_modes_by_where_symmetry_allows_them": {"infrared": "T1u"}}, "structure": {"cell": {"a": 3.294}, "sites": [["Sc", "1a", 0, 0, 0], ["Pd", "1b", 0.5, 0.5, 0.5]], "relaxed_in": "r²SCAN", "starting_structure": "a measured one from the Crystallography Open Database"}, "ground_state": {"method": "r²SCAN", "program": "dft", "energy_above_hull_meV_per_atom": 0, "magnetic_order": "none"}, "notes_on_the_results": {"notes": ["There is no first-order Raman line. Weaker scattering by pairs of phonons isn't calculated.", "A separate calculation of its harmonic spectrum, by frozen waves, found no imaginary mode at its own wavevectors.", "The remaining notes are on the crystal's structure and ground state.", "Learned potentials relaxed some other structures of this formula and put them higher, and DFT didn't calculate them, so one may still be lower."]}, "run_times": {"this_property": ["r²SCAN DFPT Γ-point phonons with their ground state (2 atoms, 5,488 k-points): 32 s on 16 vCPUs (AMD EPYC)."]}}